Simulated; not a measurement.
{"formula": "Y5Rh4Au", "space_group": "P4/mmm", "property": "plasma frequency and Fermi velocity", "method": {"name": "r²SCAN", "program": "The DFT code and BoltzTraP2 26.3.1", "known_error": "In our tests on 28 metals, its plasma frequencies missed the measured ones by 13% in the median and were mostly too high, most of all in the magnets Fe and FeSn, at 1.7 and 2.6 times the measured."}, "notes": ["BoltzTraP2 interpolated the bands from 4466 irreducible k-points. The sums over the Fermi surface are at 300 K, without spin–orbit coupling. The plasma frequency is Drude's, unscreened. All electrons are taken to have one mean free path λ, which isn't calculated. Correlations that make electrons heavier are left out."], "values": {"plasma_frequency_eV": 4.44, "rms_fermi_velocity_1e5_m_per_s": 5.73, "resistivity_times_mean_free_path_1e-16_ohm_m2": 15.6, "lowest_plasma_frequency_eV": 4.41, "highest_plasma_frequency_eV": 4.52, "resistivity_times_mean_free_path_along_best_axis_1e-16_ohm_m2": 14.6, "resistivity_times_mean_free_path_along_worst_axis_1e-16_ohm_m2": 18.1}, "structure": {"cell": {"a": 3.417, "c": 17.619}, "sites": [["Y", "1a", 0, 0, 0], ["Y", "2g", 0, 0, 0.1952], ["Y", "2g", 0, 0, 0.3901], ["Rh", "2h", 0.5, 0.5, 0.0977], ["Rh", "2h", 0.5, 0.5, 0.2939], ["Au", "1d", 0.5, 0.5, 0.5]], "relaxed_in": "r²SCAN", "starting_structure": "a calculated one from the Alexandria database"}, "ground_state": {"method": "r²SCAN", "program": "dft", "energy_above_hull_meV_per_atom": 9, "magnetic_order": "none"}, "notes_on_the_results": {"notes": ["The plasma frequency is 4.41 eV in the ab plane and 4.52 along c, with a root mean square of 4.44. On their own k-mesh, these sums have 0.47 states per eV and atom at the Fermi level.", "The resistivity times λ is 14.6 × 10⁻¹⁶ Ω m² in the ab plane and 18.1 along c, with a harmonic mean of 15.6."]}, "run_times": {"this_property": ["r²SCAN single point with band energies (10 atoms, 256 k-points, bands at 56 k-points): 21 s on 4 vCPUs (AMD EPYC).", "r²SCAN single point with band energies, 15 runs (10 atoms, 256 k-points): from 10 s (bands at 126 k-points) to 30 s (bands at 893 k-points) on 16 vCPUs (AMD EPYC), summing to 5.0 min.", "BoltzTraP2, band interpolation and Boltzmann transport, 5 runs (10 atoms): from 9 s (11 bands, 126 irreducible k-points) to 26 s (11 bands, 1,680 irreducible k-points) on 4 vCPUs (AMD EPYC), summing to 69 s.", "BoltzTraP2, band interpolation and Boltzmann transport (10 atoms, 11 bands, 4,466 irreducible k-points): 93 s on 32 vCPUs (Intel Xeon).", "Together these used 2.3 vCPU-hours."]}}